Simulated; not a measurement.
{"formula": "C8H2Cu2O6", "space_group": "R-3", "property": "band gap", "method": {"name": "HSE06, without phonons or spin–orbit coupling", "program": "dft", "known_error": "In our tests on nine magnetic oxides of copper, HSE06's gap was always wider than the measured one, by 1.4 eV on average."}, "notes": ["Whether the gap is direct is judged in the zone of the magnetic cell, which is twice as large as the crystal's primitive cell and folds its bands.", "The remaining notes are on the crystal's structure and ground state.", "r²SCAN binds monovalent Cu in oxides too weakly against divalent Cu and the metal, by about 0.1 eV for each Cu atom in our test against measurement. So it makes Cu₂O unstable against CuO and Cu, though the real one is stable.", "r²SCAN+rVV10 can choose the wrong magnetic order, or give one to a crystal that really has none."], "structure": {"cell": {"a": 25.828, "c": 6.216}, "sites": [["Cu", "18f", 0.0155, 0.2952, 0.1542], ["H", "18f", 0.0374, 0.5308, 0.1309], ["C", "18f", 0.0058, 0.4602, 0.3621], ["C", "18f", 0.0088, 0.4192, 0.2029], ["C", "18f", 0.0151, 0.5577, 0.4249], ["C", "18f", 0.0212, 0.5174, 0.2932], ["O", "18f", 0.0226, 0.6372, 0.7735], ["O", "18f", 0.0269, 0.6102, 0.3403], ["O", "18f", 0.0406, 0.4414, 0.0371]], "relaxed_in": "r²SCAN+rVV10", "starting_structure": "a measured one from the Crystallography Open Database"}, "values": {"band_gap_eV": 2.49, "gap_type": "indirect, but nearly direct", "least_direct_gap_eV": 2.52, "sizes_of_the_largest_moments_within_atomic_spheres_μB": {"Cu": 0.72}}, "ground_state": {"method": "r²SCAN+rVV10", "program": "dft", "energy_above_hull_meV_per_atom": 236, "band_gap_eV": 1.0, "magnetic_order": "antiferromagnetic"}, "run_times": {"this_property": ["HSE06 single point (108 atoms, 2 k-points, spin-polarised): 75 s on 32 vCPUs (AMD EPYC)."]}}